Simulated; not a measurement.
{"formula": "Gd2VZnAs2O2", "space_group": "P-4m2", "property": "optical response and colour of a metal", "method": {"name": "r²SCAN", "program": "dft", "known_error": "In our tests on 21 metals, its reflectance near 633 nm missed the measured one by 4 percentage points in the median, but by 19 to 28 in copper, TiN and AuAl₂, and in an earlier test by 38 in VN."}, "notes": ["The spectrum is that of independent particles, without local fields or spin–orbit coupling. The free electrons' damping isn't calculated, but taken as 0.1 eV. The transitions between bands are smeared by 0.1 eV, and their lifetimes, which would smooth peaks and dips, are left out.", "A reflectance is a flat surface's at normal incidence, and the colour is that of its mirror reflection in daylight. They and ε are means over polarisations. The film is free-standing and has that mean ε, and the sunlight is AM1.5G. The sphere is far smaller than the wavelength, and a value for a range is a mean over photon energy.", "The lowest plasmon is taken as the first energy at which ε₁ rises through zero with an ε₂ under 2, or under 5 if that zero is sharp. The strongest peak of energy loss can lie far higher. Over 8 eV ε₁ often grazes zero, so the plasmon can be many eV wide, and another zero could have counted. Its energy hasn't been tested against measurement.", "The remaining notes are on the crystal's structure and ground state.", "r²SCAN can give a metal moments that are too large, or that the real one lacks, and can choose the wrong order."], "caution": "Some of these results are doubtful; see the notes after them.", "values": {"unscreened_plasma_energy_of_free_electrons_eV": 1.84, "polarisation_of_plasmon_and_onset": "across c", "lowest_plasmon_eV": 15.23, "interband_onset_eV": null, "reflectance_percent": {"450 nm": 31, "550 nm": 26, "633 nm": 24, "650 nm": 24}, "permittivity_at_633_nm": {"ε1": 7.8, "ε2": 2.6}, "interband_ε2": {"0.5 eV": 12, "0.75 eV": 8.4, "1 eV": 6.9, "1.25 eV": 5.2, "1.5 eV": 2.1, "2 eV": 2.5, "3 eV": 6.0, "5 eV": 8.7}, "colour_CIELAB": {"L*": 58, "a*": 1, "b*": -8, "C*": 8}, "sunlight_absorbed_by_an_opaque_piece_percent": 71, "daylight_through_a_10_nm_film_percent": 67, "width_of_hyperbolic_range_eV": null, "absorption_of_a_small_sphere_in_water_um2_per_um3": {"400 to 700 nm": 5.1, "700 to 1350 nm": 7.4}, "mean_interband_ε2_from_800_to_2500_nm": 6.6}, "structure": {"cell": {"a": 3.977, "c": 8.901}, "sites": [["Gd", "2g", 0, 0.5, 0.3744], ["V", "1a", 0, 0, 0], ["Zn", "1b", 0.5, 0.5, 0], ["As", "2g", 0, 0.5, 0.8224], ["O", "1c", 0.5, 0.5, 0.5], ["O", "1d", 0, 0, 0.5]], "relaxed_in": "r²SCAN", "starting_structure": "a calculated one from the Open Quantum Materials Database"}, "ground_state": {"method": "r²SCAN", "program": "dft", "energy_above_hull_meV_per_atom": 56, "magnetic_order": "ferrimagnetic", "kind_of_order_is_decided_in_this_method": false}, "notes_on_the_results": {"notes": ["The free electrons' plasma energy is 1.84 eV (2.2 across c and 0.6 along c). The plasmon is given for light polarised across c, where the crystal conducts best. That polarisation's ε₁ first rises through zero at 0.96 eV, but with an ε₂ of 10 that is too damped to count as a plasmon. The lowest zero that is sharp, or has little loss, is the plasmon at 15.23 eV.", "Up to 8 eV, the mean ε₂ of the transitions between bands has a local peak of 10 at 3.7 eV. For light polarised across c, the ε₂ of the transitions between bands is already over 1 at 0.3 eV, the lowest energy that is looked at, so no onset is given. A clear window, in which it stays under 1 just above the plasmon, is looked for only where the plasmon lies under 5 eV.", "At 633 nm, depending on the polarisation, it reflects 23% across c and 26% along c, a contrast of 4 points by the unrounded values.", "Between 0.5 and 5 eV, a small sphere of it in water absorbs with its most prominent peak at 1.36 eV, where its cross-section for each volume is 12 μm² per μm³ and ε is 0.06 + 6.0i for the polarisation that absorbs most. By 5 eV that cross-section has risen further, to 34. The sphere's plasmon needs ε₁ near −3.5 and a small ε₂.", "From 0.3 eV, the lowest energy that is looked at, to 1.27 eV, ε₁ is negative for one polarisation and positive for another, and that is the widest of several such stretches. But to count as hyperbolic it has to be larger in size than ε₂ in both, and no such range is 0.05 eV wide. Within that stretch it comes nearest at 0.36 eV, where ε is −22 + 33i across c and 8.2 + 2.1i along c.", "These are the figures of the magnetic order that is given, and can change much with that order. The plasma energy and colour can be far off if the moments are false. Its magnetic order, with its orbitals, has less symmetry than the structure, and so adds to any difference between polarisations. Domains, or warmth, would average that part out. r²SCAN misplaces the f levels of Gd, so the transitions from or to them are unreliable.", "The order of its spins splits polarisations that the structure makes alike, so its contrast between polarisations and any hyperbolic range may owe something to that order, and aren't given as values.", "The remaining notes are on the crystal's structure and ground state.", "The magnetic order is undecided, since the lowest states are too close to rank with confidence.", "In its magnetic order, a distortion shifts atoms by up to 0.03 Å, which is averaged out in the structure that is given."]}, "run_times": {"this_property": ["r²SCAN single point with independent-particle optics (8 atoms, 800 k-points, 400-point k-mesh for the optics, 126 bands, k·p interpolation between the k-points, spin-polarised): 1.8 min on 16 vCPUs (Intel Xeon)."]}}